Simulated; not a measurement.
{"formula": "Fe2NbV3(PO4)6", "space_group": "P1", "property": "magnetic ground state among collinear orders", "method": {"name": "r²SCAN+U (U = 2.5 eV on Fe and 1 eV on V)", "program": "dft", "known_error": "On oxides and halides with a U in our tests, it told rightly whether a magnet has a net moment or is an antiferromagnet in 158 of 184, missed measured ordered moments by 0.3 μB on average, and gave an order to 10 of 11 that really have none. Its competing phases and elements may have used any of our builds. Put on one zero, their energies agreed within 0.13 meV per atom in nine of ten, but about one magnetic run in fifty ended in another state."}, "notes": ["The moments are spins alone, and a site's is that within a sphere whose radius is about 0.4 of its atom's shortest bond.", "A label such as Fe1 counts that element's sites, in the structure's order.", "In our tests on oxides, the gap in r²SCAN with a U missed measured ones by 0.5 eV on average, and was about as often too wide as too narrow.", "With a U, an order of the d orbitals can distort a crystal far more than it really does."], "caution": "Some of these results are doubtful; see the notes after them.", "structure": {"cell": {"a": 8.447, "b": 8.586, "c": 8.601, "alpha": 60.08, "beta": 60.72, "gamma": 60.69}, "sites": [["Fe", "1a", 0, 0, 0], ["Fe", "1a", 0.4983, 0.5027, 0.5057], ["Nb", "1a", 0.3556, 0.3556, 0.3559], ["V", "1a", 0.1398, 0.1383, 0.1421], ["V", "1a", 0.6429, 0.6419, 0.6413], ["V", "1a", 0.8555, 0.8595, 0.8584], ["P", "1a", 0.0395, 0.7512, 0.461], ["P", "1a", 0.2445, 0.5429, 0.9509], ["P", "1a", 0.4546, 0.035, 0.7543], ["P", "1a", 0.5444, 0.9532, 0.2474], ["P", "1a", 0.7533, 0.459, 0.037], ["P", "1a", 0.9463, 0.2458, 0.5417], ["O", "1a", 0.0086, 0.8038, 0.6182], ["O", "1a", 0.0551, 0.9103, 0.2654], ["O", "1a", 0.0869, 0.736, 0.9463], ["O", "1a", 0.1105, 0.3178, 0.4909], ["O", "1a", 0.1835, 0.3842, 0.9949], ["O", "1a", 0.2433, 0.589, 0.4359], ["O", "1a", 0.2562, 0.0525, 0.9105], ["O", "1a", 0.3149, 0.491, 0.115], ["O", "1a", 0.3877, 0.9981, 0.1803], ["O", "1a", 0.4072, 0.5624, 0.7601], ["O", "1a", 0.4331, 0.2359, 0.5904], ["O", "1a", 0.4912, 0.1156, 0.3171], ["O", "1a", 0.4988, 0.8866, 0.6819], ["O", "1a", 0.5572, 0.7625, 0.4111], ["O", "1a", 0.5897, 0.4332, 0.2373], ["O", "1a", 0.6104, 0.0062, 0.8149], ["O", "1a", 0.6812, 0.4989, 0.887], ["O", "1a", 0.7402, 0.9496, 0.0918], ["O", "1a", 0.7523, 0.4068, 0.5594], ["O", "1a", 0.8078, 0.6166, 0.0086], ["O", "1a", 0.8906, 0.6757, 0.4991], ["O", "1a", 0.9104, 0.2627, 0.0573], ["O", "1a", 0.9443, 0.0877, 0.7354], ["O", "1a", 0.9919, 0.1842, 0.3858]], "relaxed_in": "r²SCAN+U (U = 2.5 eV on Fe and 1 eV on V)", "starting_structure": "a calculated one from the Materials Project"}, "values": {"magnetic_order": "ferrimagnetic", "kind_of_order_is_decided_in_this_method": false, "net_moment_μB_per_formula_unit": 2.0, "magnetisation_T": 0.052, "site_moments_μB": {"Fe1": -3.51, "Fe2": 3.5, "V3": 1.52, "V2": -1.5, "V1": 1.51}, "list_of_orders": [{"order": "spins opposed in all of the Fe2–V2 pairs at 2.91 Å, all of the Fe1–V1 pairs at 2.91 Å, all of the Fe2–V3 pairs at 4.97 Å, half of the Fe1–V2 pairs at 4.99 Å and half of the Fe2–V1 pairs at 4.99 Å", "energy_meV_per_magnetic_atom": -1.9}, {"order": "spins opposed in all of the Fe2–V2 pairs at 2.91 Å, all of the Fe1–V1 pairs at 2.91 Å, all of the Fe2–V3 pairs at 4.97 Å, all of the Fe1–V2 pairs at 4.99 Å and none of the Fe2–V1 pairs at 4.99 Å", "energy_meV_per_magnetic_atom": -1.9}, {"order": "spins opposed in all of the Fe2–V2 pairs at 2.91 Å, all of the Fe1–V1 pairs at 2.91 Å, none of the Fe2–V3 pairs at 4.97 Å, half of the Fe1–V2 pairs at 4.99 Å and half of the Fe2–V1 pairs at 4.99 Å", "energy_meV_per_magnetic_atom": -1.8}, {"order": "the ground state's order (spins opposed in all of the Fe2–V2 pairs at 2.91 Å, all of the Fe1–V1 pairs at 2.91 Å, none of the Fe2–V3 pairs at 4.97 Å, none of the Fe1–V2 pairs at 4.99 Å and none of the Fe2–V1 pairs at 4.99 Å)", "energy_meV_per_magnetic_atom": -1.3}, {"order": "Fe opposed to V (spins opposed in all of the Fe2–V2 pairs at 2.91 Å, all of the Fe1–V1 pairs at 2.91 Å, all of the Fe2–V3 pairs at 4.97 Å, all of the Fe1–V2 pairs at 4.99 Å and all of the Fe2–V1 pairs at 4.99 Å)", "energy_meV_per_magnetic_atom": -1.1}, {"order": "parallel spins", "energy_meV_per_magnetic_atom": 0}]}, "ground_state": {"method": "r²SCAN+U", "program": "dft", "energy_above_hull_meV_per_atom": 24}, "notes_on_the_results": {"notes": ["By their coarse meshes of k-points, the list's energies can be several meV off.", "The crystal's relaxation began in space group R3 with 36 atoms in the primitive cell, and didn't keep that symmetry.", "The magnetic order is undecided, since the lowest states are too close to rank with confidence. One of them has opposed spins and no net moment, and the values are for another. Spins are opposed in all of the Fe2–V2 pairs at 2.91 Å and in all of the Fe1–V1 pairs at 2.92 Å.", "No state is clearly lower than this one, of those found from 44 collinear starts. The list's distances and energies, per Fe or V atom, are from rougher runs with fewer k-points, on the structure relaxed from parallel spins. With the two compared states relaxed and with the full k-points, this state lies 1.8 meV per Fe or V atom below parallel spins. In the rougher runs, an opposed order at −1.9 meV per Fe or V atom has a gap in r²SCAN+U that is 0.10 eV wider than parallel spins'. The list leaves out further states, from −1.8 up.", "The electrons with a U may settle in several states, and this is the lowest that a search found in this cell. The orbitals with a U have less symmetry than the starting structure, and the atoms were free to follow. A run that starts from free atoms' orbitals, with high parallel spins, ends instead in a metal. That lies 29 meV per atom above the lowest state that a search of the orbitals finds, with both on a starting guess that a learned potential had relaxed and DFT hadn't."]}}